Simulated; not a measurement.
{"formula": "Ti2RuPdSb2", "space_group": "I-42d", "property": "piezoelectric response", "method": {"name": "r²SCAN, from the Berry phases and stresses of strained cells, the Born charges and the vibrations at Γ, at 0 K", "program": "dft", "known_error": "In our tests of r²SCAN on three crystals like wurtzite, d₃₃ was 2 to 20% from the measured one, and a soft crystal's coefficients, or those whose electrons' and atoms' parts largely cancel, can be much further off."}, "notes": ["The coefficients are the independent ones of one domain, in Voigt's notation, with x along a and y in the plane of a and b. e is for a held strain, and d for a free crystal. Both change sign in the inverted crystal.", "The values leave out spin–orbit coupling."], "caution": "The crystal's structure or ground state is in some doubt; see the notes after the results.", "values": {"largest_longitudinal_e_C_per_m2": 1.21, "largest_longitudinal_d_pC_per_N": 9.8, "largest_shear_d_pC_per_N": 19.5, "size_of_hydrostatic_d_pC_per_N": 0.0, "largest_longitudinal_g_mV_m_per_N": 35.7, "largest_thickness_coupling_k2_percent": 2.4, "largest_shear_thickness_coupling_k2_percent": 6.8, "largest_clamped_film_e31f_C_per_m2": 1.3, "largest_harvesting_figure_GPa": 6.2, "e_C_per_m2": {"e14": 0.99, "e36": 1.16}, "d_pC_per_N": {"d14": 15.8, "d36": 19.5}, "elastic_constants_GPa": {"C11": 211, "C12": 112, "C13": 113, "C33": 215, "C44": 62.5, "C66": 59.6}}, "structure": {"cell": {"a": 6.149, "c": 12.252}, "sites": [["Ti", "8d", 0.239, 0.25, 0.125], ["Ru", "4a", 0, 0, 0], ["Pd", "4b", 0, 0, 0.5], ["Sb", "8d", 0.7522, 0.25, 0.125]], "relaxed_in": "r²SCAN", "starting_structure": "a calculated one from the Open Quantum Materials Database"}, "ground_state": {"method": "r²SCAN", "program": "dft", "energy_above_hull_meV_per_atom": 0, "magnetic_order": "none"}, "notes_on_the_results": {"notes": ["The longitudinal e is largest in size along (x, y, z) = (0.58, 0.58, 0.58), at +1.21 C/m². Of that, +0.26 comes from the electrons with the atoms held, and +0.95 from the atoms' shifts, to which the vibration at 197 cm⁻¹ (47% Sb, 19% Ru, 18% Ti and 16% Pd, by kinetic energy) gives +0.49.", "A plate's most nearly longitudinal thickness vibration has a coupling k² of up to 2.4%, with the plate's normal along (x, y, z) = (0.58, 0.58, 0.57). Along it, the static permittivity with the cell held is 29.1, and the stiffness against stretching is 228 GPa. A shear thickness vibration's k² is up to 6.8%, with the normal along (x, y, z) = (0.72, 0.00, 0.70). Its motion is along (x, y, z) = (0.00, 1.00, 0.00), with an e of 1.07 C/m² in size and a stiffness at zero field of 61.0 GPa. The static permittivity along that normal is 29.3.", "In a film that its substrate holds in the plane, the transverse coefficient e₃₁,f, which is the charge on its faces for a stretch in the plane, is up to 1.30 C/m² in size, with the film's normal along (x, y, z) = (0.48, 0.48, 0.73). With that normal, e₃₁,f is −1.30 C/m² for a stretch along (x, y, z) = (0.71, −0.71, 0.00), against −0.71 for one across that. Of the −1.30, −0.26 comes from the electrons with the atoms held, and −1.04 from the atoms' shifts. The harvesting figure e₃₁,f²/ε is up to 6.2 GPa, with the normal along (x, y, z) = (0.50, 0.50, 0.71), where e₃₁,f is 1.29 C/m² in size and the film's relative permittivity is 30.3.", "In size, the largest longitudinal d is 9.8 pC/N, along (x, y, z) = (0.58, 0.58, 0.58). The largest voltage coefficient g of a plate with electrodes on its faces, which is d over the free crystal's permittivity, both along its normal, is 35.7 mV m/N, along (x, y, z) = (0.58, 0.58, 0.57). The largest shear coefficient of any cut is 19.5 pC/N in size, with the field along c, and the shear in the plane normal to the field. The crystal isn't polar, so an equal pressure on all sides gives no polarisation.", "The remaining notes are on the crystal's structure and ground state.", "Without spin–orbit coupling, a narrow gap in r²SCAN of a compound of Sb, Te, Hg or Tl can be too wide as well as too narrow."]}, "run_times": {"this_property": ["r²SCAN DFPT Γ-point phonons, permittivity and Born charges with their ground state (12 atoms, 5×5×5 k-mesh, further k-points of its own for the field's response): 79 s on 16 vCPUs (Intel Xeon).", "r²SCAN single point with Berry-phase polarisation (12 atoms, 8×8×8 k-mesh): 77 s on 4 vCPUs (Intel Xeon).", "r²SCAN single point with Berry-phase polarisation, 4 runs (12 atoms, 8×8×8 k-mesh): 20 to 46 s each on 16 vCPUs, summing to 2.2 min.", "Together these used 61 vCPU-minutes."]}}